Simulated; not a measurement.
{"formula": "NiSO4", "space_group": "Cmcm", "property": "relaxed structure and ground state", "method": {"name": "revPBE", "program": "dft", "in_general": "The crystal is relaxed with density functional theory in a plane-wave PAW code, using revPBE, a GGA functional, with spin. DFT starts from a learned potential's guess (PET-MAD or PET-OMat) where that lies near the starting structure, and from the starting structure too where the guess goes far. A few collinear magnetic orders are tried wherever a moment survives, and the relaxation keeps the starting symmetry unless such an order lowers it. All this is at 0 K, for perfectly ordered crystals, without zero-point energy, spin–orbit coupling, a Hubbard U or long-range dispersion forces."}, "values": {"volume_Å3_per_atom": 11.56, "density_g_per_cm3": 3.7, "formation_energy_eV_per_atom": -0.946, "band_gap_eV": 1.22, "least_direct_gap_eV": 1.4, "magnetic_order": "antiferromagnetic", "net_spin_moment_μB_per_formula_unit": 0.0, "largest_atomic_spin_moment_μB": 1.6}, "structure": {"cell": {"a": 5.245, "b": 8.064, "c": 6.561}, "sites": [["Ni", "4a", 0, 0, 0], ["S", "4c", 0, 0.346, 0.25], ["O", "8f", 0, 0.2473, 0.0607], ["O", "8g", 0.2359, 0.4582, 0.25]], "relaxed_in": "revPBE", "starting_structure": "a measured one from the Crystallography Open Database", "before_relaxation": {"space_group": "Cmcm", "cell": {"a": 5.155, "b": 7.842, "c": 6.338}, "sites": [["Ni", "4a", 0, 0, 0], ["S", "4c", 0, 0.36, 0.25], ["O", "8f", 0, 0.25, 0.05], ["O", "8g", 0.25, 0.48, 0.25]]}}, "measured": ["Measured at an unlisted temperature: a = 5.155 Å, b = 7.842 Å and c = 6.338 Å (Dimaras, Acta Crystallographica 10, 313, 1957; COD 2310561). The relaxed volume is 8.3% larger. In the measured cell, the relaxed fractional coordinates put every atom within 0.19 Å of its measured place. One S atom's 4 nearest O in the measured crystal lie at a mean of 1.56 Å, and in the relaxed one the same atoms lie at a mean of 1.50 Å. Either the calculation or the measurement may be at fault, since published coordinates are often much less sure than the cell."], "notes_on_the_results": {"notes": ["Relaxed NiSO₄: space group Cmcm, 12 atoms in the primitive cell, 11.56 Å³ per atom, 3.70 g/cm³", "Neighbours: Ni has 6 O (2 at 2.03 and 4 at 2.17 Å) [NiO₆ octahedron, angles 79 to 101°]. S has 4 O (2 at 1.48 and 2 at 1.53 Å). O1 has 1 S at 1.48 Å and 1 Ni at 2.03 Å (S–O–Ni 134°). O2 has 1 S at 1.53 Å and 2 Ni at 2.17 Å. The shortest Ni–Ni distance is 3.28 Å.", "DFT ends in this structure both from the starting structure and from a learned potential's guess.", "Formation energy: −0.946 eV per atom, from ferromagnetic fcc Ni (space group Fm-3m), orthorhombic S₈ (space group Fddd) and O₂ molecules.", "Magnetism: antiferromagnetic, with no net moment. Spins are opposed in all of the Ni–Ni pairs at 3.28 Å. The spins form alternating (001) layers, 3.3 Å apart. The moments within atomic spheres, whose radii are about 0.4 of each atom's shortest bond and so grow with it, are Ni ±1.60 μB.", "This is the lowest state found from ten collinear starts. On the structure relaxed from parallel spins, rougher runs with fewer k-points give the states these energies in meV per Ni, by the share of Ni–Ni pairs that are opposed: this order (all at 3.28 Å and none at 4.81 Å), −29; none at 3.28 Å and all at 4.81 Å, −27; all at 3.28 Å and half at 4.81 Å, −25; half at 3.28 Å and half at 4.81 Å, −23; parallel, 0. With each relaxed and with the full k-points, this state lies 29 meV per Ni below parallel spins. The list leaves out further states, from −20 up.", "Band gap (revPBE): 1.22 eV, indirect, from the zone-boundary point k = (0, 1, 0) to the zone-boundary point k = (0.5, 0.5, 0.5). The least direct gap is 1.40 eV, at the zone-boundary point k = (0.5, 0.5, 0.5). Here k is in the reciprocal axes of the conventional cell."]}, "run_times": {"this_calculation": ["revPBE single point, 19 runs: from 5 s (12 atoms, 96 k-points, light settings) to 20 s (24 atoms, 54 k-points, spin-polarised, light settings) on 4 vCPUs (Intel Xeon), summing to 3.8 min.", "revPBE single point (12 atoms, 320 k-points, spin-polarised): 6 s on 16 vCPUs (AMD EPYC).", "revPBE relaxation, 3 runs (12 atoms, spin-polarised): from 11 s (60 k-points, 6 steps) to 15 s (72 k-points, 8 steps) on 4 vCPUs (Intel Xeon), summing to 40 s.", "revPBE relaxation (12 atoms, 144 k-points, spin-polarised, 2 steps): 5 s on 16 vCPUs (AMD EPYC).", "revPBE single point with band energies, 2 runs (12 atoms, 320 k-points, spin-polarised): 7 s (bands at 12 k-points) and 22 s (bands at 113 k-points) on 16 vCPUs.", "Together these used 28 vCPU-minutes."]}}